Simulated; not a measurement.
{"formula": "Rb4RhO4", "space_group": "I4/m", "property": "magnetic ordering temperature, exchange couplings and magnons", "method": {"name": "r²SCAN fit to collinear orders' energies, with a classical Monte Carlo", "program": "The DFT code and UppASD 6.0.2", "known_error": "On insulators in our tests, it came within a quarter of the measured ordering temperature for 8 of 17, and was mostly too high."}, "notes": ["These values belong to the calculated collinear order, which may well not be the real one, and another order would have others.", "The couplings are from the energies of collinear orders, with the relaxed crystal held. 12 runs were made, in cells of up to 36 atoms. The k-meshes have 15 to 32 points.", "The model leaves out anisotropy, which can hold a collinear order against a small gain.", "The Curie–Weiss temperature is much rougher than an ordering temperature, and can have the wrong sign where couplings compete.", "A coupling's neighbours are the number of such pairs that an atom of its first site has, on average.", "With the same couplings, quantum spins S would have mean-field and Curie–Weiss temperatures (S + 1)/S times as large as these classical ones.", "The remaining notes are on the crystal's structure and ground state.", "r²SCAN can choose the wrong magnetic order, or give one to a crystal that really has none."], "caution": "Some of these results are doubtful; see the notes after them.", "structure": {"cell": {"a": 8.199, "c": 5.6}, "sites": [["Rb", "8h", 0.2061, 0.4039, 0], ["Rh", "2a", 0, 0, 0], ["O", "8h", 0.0705, 0.777, 0]], "relaxed_in": "r²SCAN", "starting_structure": "a calculated one from the Alexandria database"}, "values": {"neel_temperature_K": null, "mean_field_temperature_K": 35, "curie_weiss_temperature_K": -31, "model_keeps_the_order": false, "magnon_bandwidth_meV": null, "mean_spins_with_what_they_induce_μB": {"Rh": 3.0}, "chief_couplings": [{"pair": "Rh–Rh", "distance_Å": 5.6, "neighbours": 2, "spins": "opposed", "J_meV": -4.46}, {"pair": "Rh–Rh", "distance_Å": 6.44, "neighbours": 8, "spins": "half opposed", "J_meV": 0.12}, {"pair": "Rh–Rh", "distance_Å": 8.2, "neighbours": 4, "spins": "half opposed", "J_meV": 0.01}]}, "ground_state": {"method": "r²SCAN", "program": "dft", "energy_above_hull_meV_per_atom": 0, "magnetic_order": "antiferromagnetic"}, "notes_on_the_results": {"notes": ["They are fitted to E = −Σ J e·e over pairs of unit vectors, so a positive J favours parallel spins. There are 3 couplings, out to 8.2 Å, which take in those of longer bonds. The fit misses the energies by 0.00 meV per spin, where those energies span 9.4 meV per spin.", "All of one atom's couplings add up to: Rh +8.91 meV. In such a sum each counts as positive where it favours this order. In the model, parallel spins lie 8.4 meV per spin above this order, with the structure held.", "Cooled in UppASD, the model ends in another collinear order, 0.02 meV per spin below this order. That gain is 0.5% of the cooled state's energy. In that state the Rh–Rh pairs at 6.44 Å that are opposed in this order have a mean cosine of 0.00, and the Rh–Rh pairs at 6.44 Å that are parallel in this order have a mean cosine of 0.00.", "In a classical Monte Carlo (UppASD) the cooled state orders at 3.7 K, against 35 K in mean field. Since that state isn't the collinear order that was calculated, only the mean-field figure, which is nearly the same for both, is given as a value. Its couplings of over a twentieth of the strongest join the spins only into chains. The Monte Carlo's figure then rests on what little holds the order together, and on the shape of the sample that was simulated, so it isn't given as a value. Whether and where the real crystal orders would also depend on quantum fluctuations and on the anisotropy, which is left out.", "The remaining notes are on the crystal's structure and ground state.", "Without a U, the gap in r²SCAN of a compound with moments on an open d shell can be several times too narrow.", "The ground state leaves out spin–orbit coupling, which is strong on Rh, and can change or remove the moments, and with them the order and any gap."]}, "run_times": {"this_property": ["r²SCAN single point, 8 runs (spin-polarised): from 9 s (36 atoms, 16 k-points) to 22 s (36 atoms, 18 k-points) on 16 vCPUs (Intel Xeon), summing to 2.0 min.", "r²SCAN single point, 4 runs (18 atoms, 24 k-points, spin-polarised): 19 to 26 s each on 4 vCPUs (Intel Xeon), summing to 92 s.", "UppASD, classical Heisenberg Monte Carlo temperature scan with the model's ground state (2 spins and 14 couplings per cell, supercells of some thousands of spins): 33 s on 16 vCPUs (AMD EPYC).", "Together these used 47 vCPU-minutes."]}}